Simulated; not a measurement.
{"formula": "SiC", "space_group": "F-43m", "property": "a dopant's or impurity's charge states, levels and formation energy", "of": {"defect": "interstitial Ta"}, "series": ["Guests between the atoms in SiC (F-43m)", "Ta between the atoms in different crystals"], "results": {"r²SCAN": {"method": {"name": "r²SCAN supercell at one k-point, searched from several starting structures in PBEsol, with more supplied afterwards, corrected for its size, and set against HSE06's band edges, with the energies of the states that are stable or nearly so from a larger supercell of 144 atoms", "program": "VASP 6.6.1 for the supercells and the alignment of the band edges, and our DFT code for the host's permittivities, gap in HSE06 and competing phases, with our own scripts for the search, the relaxations and the size correction", "known_error": "As it's run here, against 10 measured levels of interstitials (all in Si or Ge), this method was 0.08 eV off on average, or 7% of the gap (18% at worst), where guessing mid-gap is 27% off. Any that it didn't find in the gap (2) count as at its edge. That passed our mark. As it's run here, against 33 measured levels of 4d and 5d metals on a site (21 in Si or Ge), this method was 0.18 eV off on average, or 14% of the gap (35% at worst), and mostly too high, where guessing mid-gap is 26% off. Any that it didn't find in the gap (5) count as at its edge. That passed our mark. The tests of the method as it's run here weren't blind: the calculation, and our rules for which values count, were refined after results on those cases had been seen, though nothing was fitted to them. Formation energies were checked only for 8 interstitial 3d metals in Si, and were 0.43 eV (16%) from measured ones on average, and mostly too low.", "formation_energies": "They are VASP's, all lowered by 0.10 eV, which is our DFT code's difference from it on single points at a charge of +3, each with its own elements. That is because VASP's PAW files here are lighter."}, "values": {"host_band_gap_in_HSE06_eV": 2.23, "stable_charges": [4, 3, 2, 1, 0], "transition_levels": [{"charges": "+4/+3", "above_valence_band_eV": 0.64, "below_conduction_band_eV": 1.59}, {"charges": "+3/+2", "above_valence_band_eV": 1.41, "below_conduction_band_eV": 0.82}, {"charges": "+2/+1", "above_valence_band_eV": 2.04, "below_conduction_band_eV": 0.19}, {"charges": "+1/0", "rests_on": "a hydrogen-like model with r²SCAN's band mass", "above_valence_band_eV": 2.19, "below_conduction_band_eV": 0.04, "kind": "shallow donor"}], "formation_energy_with_fermi_level_at_valence_band_top_eV": {"+5": 5.87, "+4": 5.67, "+3": 6.31, "+2": 7.71, "+1": 9.75, "0": 11.94, "-1": 14.63}, "formation_energy_with_fermi_level_in_mid_gap_eV": 9.65, "growth_for_these_energies": {"favours_the_defect": "most", "chemical_potentials_from_elements_at_0_K_eV": {"Ta": -0.98}, "in_equilibrium_with": ["solid TaSi₂ from the Materials Project", "solid Ta₆C₅ (structure by analogy)"]}, "unpaired_electrons": {"+4": 1, "+3": 0, "+2": 1, "+1": 0}}, "bader_charges": {"method": "Bader's partition of r²SCAN's density in our DFT code, on VASP's structures and spins, in units of e. They are usually much smaller than formal charges.", "by_the_cell's_charge": {"+4": {"guest": 1.96, "nearest_neighbours": [{"element": "C", "count": 4, "mean_charge": -2.68, "in_the_perfect_crystal": -2.89}]}, "+3": {"guest": 1.77, "nearest_neighbours": [{"element": "Si", "count": 1, "mean_charge": 2.74, "in_the_perfect_crystal": 2.89}, {"element": "C", "count": 4, "mean_charge": -2.71, "in_the_perfect_crystal": -2.89}]}, "+2": {"guest": 1.64, "nearest_neighbours": [{"element": "Si", "count": 1, "mean_charge": 2.52, "in_the_perfect_crystal": 2.89}, {"element": "C", "count": 4, "mean_charge": -2.75, "in_the_perfect_crystal": -2.89}]}, "+1": {"guest": 1.6, "nearest_neighbours": [{"element": "Si", "count": 1, "mean_charge": 2.4, "in_the_perfect_crystal": 2.89}, {"element": "C", "count": 4, "mean_charge": -2.79, "in_the_perfect_crystal": -2.89}]}}}, "second_code": {"method": "Our DFT code repeated the stable states in r²SCAN as single points on VASP's structures and spins, with its own PAW files and its own energies of the elements. It then searched each for a lower electronic state, with the spin free and the atoms held. The structures, the band edges, any change in a larger supercell and any hydrogen-like estimate are taken from the first calculation, so those aren't checked.", "levels_above_valence_band": {"(+4/+3)": {"VASP_eV": 0.64, "dft_eV": 0.66, "difference_as_percent_of_the_gap": 1.0}, "(+3/+2)": {"VASP_eV": 1.41, "dft_eV": 1.42, "difference_as_percent_of_the_gap": 0.5}, "(+2/+1)": {"VASP_eV": 2.04, "dft_eV": 2.05, "difference_as_percent_of_the_gap": 0.4}}, "formation_energy_from_the_elements_in_mid_gap": {"VASP_eV": 8.77, "dft_eV": 8.67, "difference_as_percent": -1.2}, "search_by_charge": {"+4": "It found no state more than 0.05 eV lower.", "+3": "It found no state more than 0.05 eV lower.", "+2": "It found no state more than 0.05 eV lower.", "+1": "It found no state more than 0.05 eV lower."}}, "g0w0": {"method": "Our DFT code ran G₀W₀ from r²SCAN, without spin–orbit coupling, on the host's own cell, with a k-mesh of 6×6×6, and on the defect's closed shells, with the supercell's 72 sites and one k-point. A closed shell's quasiparticle gives the level with the atoms held, and our own code corrects that for the cell's size, taking its charge as a point. VASP's energy of the relaxation that follows is added where an electron leaves, and subtracted where one arrives. A level that takes several electrons at once is the mean of its steps. These levels weren't converged in the cell's size or checked against measurements, and a d or f level can depend strongly on the functional from which G₀W₀ starts.", "host's_gap_eV": 2.59, "levels": {"(+4/+3)": {"r²SCAN's_level_as_percent_of_HSE06's_gap": 29, "G₀W₀'s_level_above_its_valence_band_eV": 0.64, "as_percent_of_its_gap": 25, "steps": [{"from_charge": 3, "to_charge": 4, "G₀W₀'s_level_with_the_atoms_held_eV": 0.22, "r²SCAN's_relaxation_energy_eV": 0.26, "change_in_a_larger_supercell_eV": 0.16}]}, "(+3/+2)": {"r²SCAN's_level_as_percent_of_HSE06's_gap": 63, "G₀W₀'s_level_above_its_valence_band_eV": 1.35, "as_percent_of_its_gap": 52, "steps": [{"from_charge": 3, "to_charge": 2, "G₀W₀'s_level_with_the_atoms_held_eV": 1.65, "r²SCAN's_relaxation_energy_eV": 0.18, "change_in_a_larger_supercell_eV": -0.12}]}}}}, "HSE06": {"method": {"name": "HSE06 supercell at one k-point, with the atoms relaxed from where r²SCAN left them after a search in PBEsol, and also from where the other hybrid did, and from the structures that were supplied afterwards, and corrected for its size, with r²SCAN's changes of energy in a larger supercell of 144 atoms", "program": "Our DFT code, after the semilocal runs in VASP 6.6.1, with our own scripts for the search, the relaxations and the size correction", "known_error": "As it's run here, against 9 measured levels of interstitials (all in Si or Ge), this method was 0.13 eV off on average, or 12% of the gap (28% at worst), where guessing mid-gap is 26% off. Any that it didn't find in the gap (2) count as at its edge. That missed our pass mark, since it lacked over a fifth of the levels. It gave no value for 1 more. As it's run here, against 33 measured levels of 4d and 5d metals on a site (21 in Si or Ge), this method was 0.12 eV off on average, or 10% of the gap (32% at worst), and mostly too high, where guessing mid-gap is 26% off. Any that it didn't find in the gap (6) count as at its edge. That passed our mark. The tests of the method as it's run here weren't blind: the calculation, and our rules for which values count, were refined after results on those cases had been seen, though nothing was fitted to them."}, "values": {"host_band_gap_eV": 2.23, "stable_charges": null, "transition_levels": [{"charges": "+4/+3", "above_valence_band_eV": 0.53, "below_conduction_band_eV": 1.69}, {"charges": "+3/+2", "above_valence_band_eV": 1.32, "below_conduction_band_eV": 0.91}, {"charges": "+2/0", "above_valence_band_eV": null, "below_conduction_band_eV": null}], "capture_of_a_carrier": {"charge_before": 2, "captures": "hole", "zero_phonon_line_eV": 1.32, "relaxation_energy_eV": 0.17, "mean_phonon_energy_meV": 87, "huang_rhys_factor": 1.9, "classical_barrier_to_nonradiative_capture_eV": 1.94, "emission_peak_if_radiative_eV": 1.15, "emission_width_at_300_K_eV": 0.3}}}, "DD-RSH-CAM": {"method": {"name": "DD-RSH-CAM supercell at one k-point, with the atoms relaxed from where r²SCAN left them after a search in PBEsol, and from the structures that were supplied afterwards, and corrected for its size, with r²SCAN's changes of energy in a larger supercell of 144 atoms", "program": "Our DFT code, after the semilocal runs in VASP 6.6.1, with our own scripts for the search, the relaxations and the size correction", "known_error": "As it's run here, against 9 measured levels of interstitials (all in Si or Ge), this method was 0.23 eV off on average, or 20% of the gap (54% at worst), and mostly too high, where guessing mid-gap is 26% off. Any that it didn't find in the gap (2) count as at its edge. That missed our pass mark, since it lacked over a fifth of the levels. It gave no value for 1 more. As it's run here, against 31 measured levels of 4d and 5d metals on a site (21 in Si or Ge), this method was 0.17 eV off on average, or 13% of the gap (32% at worst), and mostly too high, where guessing mid-gap is 25% off. Any that it didn't find in the gap (6) count as at its edge. That passed our mark. It gave no value for 2 more. The tests of the method as it's run here weren't blind: the calculation, and our rules for which values count, were refined after results on those cases had been seen, though nothing was fitted to them."}, "values": {"host_band_gap_eV": 2.44, "stable_charges": null, "transition_levels": [{"charges": "+4/+3", "above_valence_band_eV": 0.66, "below_conduction_band_eV": 1.78}, {"charges": "+3/+2", "above_valence_band_eV": 1.43, "below_conduction_band_eV": 1.01}, {"charges": "+2/0", "above_valence_band_eV": null, "below_conduction_band_eV": null}]}}}, "formation_energy_from_the_elements_in_mid_gap": {"about": "The guest comes from its element at 0 K, and any atom that it replaces returns to its own, so no compound limits their chemical potentials. The Fermi level is in the middle of HSE06's gap, and each method has its own lowest charge there. The elements have r²SCAN's structures and magnetic orders in each method, but for weak moments and moves worth under 0.05 eV, and any change that r²SCAN found in a larger supercell is added in each, unless the notes on HSE06 say otherwise. Unless it's noted otherwise, the r²SCAN and rev-vdW-DF2 values are VASP's, shifted by our DFT code's difference from it on single points in r²SCAN. The HSE06 value comes from the same code and supercells as its levels, with no dispersion forces. The rev-vdW-DF2 value comes from single points in VASP on r²SCAN's structures and spins, at each charge within 0.5 eV of the lowest in r²SCAN. HSE06's and rev-vdW-DF2's formation energies haven't been checked against measurements.", "r²SCAN": {"program": "VASP, shifted towards our DFT code", "charge": 3, "energy_eV": 8.67}, "HSE06": {"no_value": "It isn't settled in this method."}, "rev-vdW-DF2": {"program": "VASP, shifted towards our DFT code", "charge": 3, "energy_eV": 8.87}, "agreement": {"on_the_sign": "they agree", "spread_eV": 0.2, "spread_as_percent_of_the_mean_size": 2}}, "explaining_quantities": {"about": "These are for the first supercell, and the charges that came out stable, except those whose energy is only an estimate. Each functional relaxes from the last one's structure, and stops once it's predicted to gain under 8 meV more (16 in r²SCAN, after its first step), so distances may be a few hundredths of an Å off its own minimum, or still the last one's. One k-point can split bonds that should be equal, by as much as 6% for a soft centre in a narrow gap, and so a splitting of that size doesn't show a real distortion. A guest's move off its site may be false too. Orbitals are Kohn–Sham ones at the supercell's one k-point, which misses the band edges, and count from that functional's own valence-band top with no correction for the cell's charge, so they aren't transition levels. The nearest atoms needn't all be bonded.", "host_band_edges_on_r²SCAN's_structure_with_the_mean_potentials_aligned": {"r²SCAN": {"valence_band_top_eV": 0.0, "conduction_band_bottom_eV": 1.72}, "HSE06": {"valence_band_top_eV": -0.49, "conduction_band_bottom_eV": 1.74}}, "host_static_permittivity_in_r²SCAN_principal_values": [9.9, 9.9, 9.9], "r²SCAN": {"moments_and_shares": "within VASP's atomic spheres", "by_charge": {"+4": {"nearest_atoms_Å": {"C": [1.98, 1.98, 2.18, 2.18], "Si": [2.46]}, "largest_move_of_a_host_atom_Å": 2.18, "the_cell's_moment_μB": 1, "moment_on_the_guest_μB": 0.46, "highest_filled_orbital": {"eV": 0.55, "percent_on_the_guest": 62}, "lowest_empty_orbital": {"eV": 1.43, "percent_on_the_guest": 57}}, "+3": {"nearest_atoms_Å": {"C": [1.98, 1.99, 2.22, 2.23], "Si": [2.4]}, "largest_move_of_a_host_atom_Å": 2.13, "the_cell's_moment_μB": 0, "highest_filled_orbital": {"eV": 1.05, "percent_on_the_guest": 60}, "lowest_empty_orbital": {"eV": 1.99, "percent_on_the_guest": 23}}, "+2": {"nearest_atoms_Å": {"C": [2.01, 2.01, 2.23, 2.25], "Si": [2.31]}, "largest_move_of_a_host_atom_Å": 2.06, "the_cell's_moment_μB": 1, "moment_on_the_guest_μB": 0.05, "highest_filled_orbital": {"eV": 1.64, "percent_on_the_guest": 21}, "lowest_empty_orbital": {"eV": 2.0, "percent_on_the_guest": 18}}, "+1": {"nearest_atoms_Å": {"C": [2.01, 2.02, 2.25, 2.28], "Si": [2.31]}, "largest_move_of_a_host_atom_Å": 2.05, "the_cell's_moment_μB": 0, "highest_filled_orbital": {"eV": 1.79, "percent_on_the_guest": 20}, "lowest_empty_orbital": {"eV": 2.3, "percent_on_the_guest": 23}}}}, "HSE06": {"moments_and_shares": "Hirshfeld's and Voronoi's, in our DFT code", "by_charge": {"+4": {"is_settled": false, "nearest_atoms_Å": {"C": [1.97, 1.97, 2.18, 2.18]}, "largest_move_of_a_host_atom_Å": 2.18, "the_cell's_moment_μB": 1, "moment_on_the_guest_μB": 0.5, "highest_filled_orbital": {"eV": 0.65, "percent_on_the_guest": 39}, "lowest_empty_orbital": {"eV": 2.06, "percent_on_the_guest": 24}}, "+3": {"is_settled": false, "nearest_atoms_Å": {"C": [1.97, 1.98, 2.22, 2.23], "Si": [2.4]}, "largest_move_of_a_host_atom_Å": 2.12, "the_cell's_moment_μB": 0, "highest_filled_orbital": {"eV": 1.15, "percent_on_the_guest": 34}, "lowest_empty_orbital": {"eV": 2.55, "percent_on_the_guest": 9}}, "+2": {"is_settled": false, "nearest_atoms_Å": {"C": [2.0, 2.0, 2.24, 2.25], "Si": [2.33]}, "largest_move_of_a_host_atom_Å": 2.07, "the_cell's_moment_μB": 1, "moment_on_the_guest_μB": 0.13, "highest_filled_orbital": {"eV": 1.91, "percent_on_the_guest": 10}, "lowest_empty_orbital": {"eV": 2.55, "percent_on_the_guest": 7}}, "0": {"is_settled": false, "nearest_atoms_Å": {"C": [1.89, 2.12, 2.15, 2.17], "Si": [2.34]}, "largest_move_of_a_host_atom_Å": 0.51, "the_cell's_moment_μB": 1, "moment_on_the_guest_μB": 0.28, "highest_filled_orbital": {"eV": 1.86, "percent_on_the_guest": 20}, "lowest_empty_orbital": {"eV": 2.63, "percent_on_the_guest": 12}}}}, "DD-RSH-CAM": {"moments_and_shares": "Hirshfeld's and Voronoi's, in our DFT code", "by_charge": {"+4": {"is_settled": false, "nearest_atoms_Å": {"C": [1.97, 1.97, 2.18, 2.18]}, "largest_move_of_a_host_atom_Å": 2.19, "the_cell's_moment_μB": 1, "moment_on_the_guest_μB": 0.5, "highest_filled_orbital": {"eV": 0.63, "percent_on_the_guest": 38}, "lowest_empty_orbital": {"eV": 2.31, "percent_on_the_guest": 23}}, "+3": {"is_settled": false, "nearest_atoms_Å": {"C": [1.97, 1.98, 2.22, 2.23], "Si": [2.41]}, "largest_move_of_a_host_atom_Å": 2.13, "the_cell's_moment_μB": 0, "highest_filled_orbital": {"eV": 1.14, "percent_on_the_guest": 34}, "lowest_empty_orbital": {"eV": 2.81, "percent_on_the_guest": 9}}, "+2": {"is_settled": false, "nearest_atoms_Å": {"C": [2.0, 2.0, 2.23, 2.25], "Si": [2.32]}, "largest_move_of_a_host_atom_Å": 2.06, "the_cell's_moment_μB": 1, "moment_on_the_guest_μB": 0.12, "highest_filled_orbital": {"eV": 1.88, "percent_on_the_guest": 9}, "lowest_empty_orbital": {"eV": 2.79, "percent_on_the_guest": 7}}, "0": {"is_settled": false, "nearest_atoms_Å": {"C": [1.9, 2.09, 2.12, 2.13], "Si": [2.37]}, "largest_move_of_a_host_atom_Å": 0.47, "the_cell's_moment_μB": 1, "moment_on_the_guest_μB": 0.26, "highest_filled_orbital": {"eV": 1.86, "percent_on_the_guest": 17}, "lowest_empty_orbital": {"eV": 2.85, "percent_on_the_guest": 12}}}}}, "structure": {"host": {"relaxed_in": "r²SCAN", "relaxed_by": "our DFT code", "cell": {"a": 4.357}, "sites": [["Si", "4a", 0, 0, 0], ["C", "4c", 0.25, 0.25, 0.25]], "starting_structure": "a measured one from the Crystallography Open Database"}, "defect_in_r²SCAN": {"supercell_vectors_Å": [[0.0, -4.357, 8.713], [8.713, 0.0, 4.357], [-4.357, 8.713, 0.0]], "the_16_nearest_atoms_from_the_guest_by_charge_Å": {"+4": [["C", 0.96, -1.24, -1.21], ["C", 0.96, 1.22, 1.24], ["C", -1.5, 1.11, -1.11], ["C", -1.49, -1.12, 1.13], ["Si", -2.46, 0.0, 0.01], ["Si", 1.95, -0.01, -2.23], ["Si", 1.94, -0.01, 2.24], ["Si", 1.96, 2.22, 0.01], ["Si", 1.96, -2.25, 0.01], ["Si", -0.26, 2.19, -2.19], ["Si", -0.26, -2.21, 2.22], ["Si", -0.27, -2.23, -2.2], ["Si", -0.27, 2.21, 2.23], ["C", 2.97, 1.07, -1.08], ["C", 3.0, -1.1, 1.11], ["Si", -2.48, 2.39, 0.0]], "+3": [["C", 0.96, -1.24, -1.21], ["C", 0.96, 1.23, 1.24], ["C", -1.49, -1.16, 1.17], ["C", -1.5, 1.17, -1.17], ["Si", -2.4, 0.0, 0.01], ["Si", 1.93, -0.02, 2.23], ["Si", 1.93, 0.0, -2.22], ["Si", 1.94, 2.22, 0.0], ["Si", 1.95, -2.24, 0.02], ["Si", -0.27, 2.2, -2.2], ["Si", -0.27, -2.22, -2.2], ["Si", -0.27, -2.2, 2.22], ["Si", -0.28, 2.21, 2.22], ["C", 2.97, 1.08, -1.09], ["C", 3.01, -1.09, 1.11], ["Si", -2.47, 0.03, -2.38]], "+2": [["C", 1.24, 1.23, 0.99], ["C", -1.25, -1.23, 0.98], ["C", 1.19, -1.21, -1.46], ["C", -1.22, 1.2, -1.46], ["Si", -0.01, 0.0, -2.31], ["Si", -0.01, -2.22, 1.96], ["Si", 0.0, 2.23, 1.96], ["Si", -2.24, 0.0, 1.96], ["Si", 2.23, 0.0, 1.98], ["Si", 2.19, 2.2, -0.25], ["Si", 2.19, -2.21, -0.24], ["Si", -2.22, -2.2, -0.24], ["Si", -2.22, 2.21, -0.24], ["C", -1.09, 1.09, 2.99], ["Si", 2.36, -0.06, -2.43], ["Si", 0.03, -2.38, -2.42]], "+1": [["C", 1.23, 1.25, 0.98], ["C", -1.29, -1.22, 0.96], ["C", 1.18, -1.22, -1.47], ["C", -1.26, 1.2, -1.47], ["Si", -0.03, 0.01, -2.31], ["Si", -0.04, -2.21, 1.95], ["Si", 2.21, 0.01, 1.97], ["Si", -0.02, 2.24, 1.95], ["Si", -2.26, 0.01, 1.95], ["Si", 2.17, 2.2, -0.27], ["Si", 2.17, -2.22, -0.26], ["Si", -2.25, -2.18, -0.26], ["Si", -2.24, 2.22, -0.26], ["Si", 2.32, -0.06, -2.44], ["C", -1.12, 1.11, 2.98], ["C", 1.06, -1.09, 3.01]]}}}, "notes": {"on all the methods": ["Charges from +5 to −1 were calculated, in a supercell of 72 atoms whose images lie 9.7 Å apart. There, at one mean-value k-point, away from Γ, VASP relaxed 121 defect structures with PBEsol, and then, with r²SCAN, the best at each charge that the defect held. A relaxation stops, often at its first step in the second functional, once it is predicted to gain under 4 meV more in the first or 8 meV in the second (16 after its first step), and that gain is counted. One that runs out of steps may have up to 50 meV left. The size correction (after Kumagai and Oba) uses a static permittivity of 9.9. Of the structures in PBEsol, 84 began from random places, at charges of +5, +4, +3, +2, +1, 0 and −1. Where PBEsol left other forms near the best there, the lowest few were relaxed in r²SCAN too. Last, six in PBEsol began from the best structure of a nearby charge. That stage found no clearly lower state that is counted. Since the first supercell's size can decide between close structures, one more of them, at a charge of +2, was relaxed in r²SCAN in a larger one too. No clearly lower state came of that. After all that, five more structures were supplied, since other runs of ours suggested a lower state or a further stable charge. At +5, +4, +3, +2 and +1 there were five that we had reached by relaxations, at this charge or others, from a structure that a separate search of ours by DFT had found for the same defect in another supercell. Each was relaxed in r²SCAN in the first supercell and, if it was sound there, in the larger one, which decides. That lowered r²SCAN's own state by 0.24 eV at +5, 0.88 eV at +4, 0.80 eV at +3, 0.60 eV at +2 and 0.25 eV at +1. Each form that we had reached so was also tried in PBEsol at any nearby charge where it seemed promising, and only the best were supplied.", "But for what was supplied, only its likeliest places and some random ones were calculated, so a lower one may have been missed.", "A guest that takes a host atom's site, and leaves that atom between the others, can count as this defect too, but the search often misses such forms. The values aren't compared with those of the two as separate defects, which may cost less.", "Only the nearest neighbours are listed, so longer bonds may be left out.", "Every value leaves out spin–orbit coupling, which in r²SCAN hardly changes the host's gap. It is strong in the 5d shell of Ta, so any level or spin that involves that shell is less sure.", "The host was relaxed with its symmetry kept. On a coarser k-mesh that both codes took, VASP's gap with the supercell's PAW files differs from our DFT code's in HSE06 by +0.004 eV (+0.2%), and in DD-RSH-CAM by +0.025 eV (+1.0%).", "DD-RSH-CAM's share of exact exchange comes from the electronic permittivity in r²SCAN, and wasn't made self-consistent. Fitted to the screening in the random-phase approximation on r²SCAN's bands, its inverse range is 1.45 Å⁻¹.", "The search can still miss a lower structure. In 91 settled defects of a random sample, twelve further random starting structures at each charge that they held lowered the least energy at some Fermi level by over 0.1 eV in 11, in r²SCAN's first supercell. The median of those falls was 0.4 eV (17% of the gap), and the largest 1.9 eV. Counting unstable charges too, 27 of 424 states fell by over 0.1 eV. This record's values include no such further random structures.", "To scale any error here, 0.1 eV is 4.5% of this crystal's gap in HSE06. The tests and other runs of ours that the methods' notes cite mostly used earlier builds of the programs."], "on r²SCAN": ["Aligned by the mean electrostatic potential, HSE06's valence-band top lies 0.49 eV below r²SCAN's, and its conduction-band bottom 0.01 eV above r²SCAN's, whose gap is 1.72 eV with the supercell's settings. Unless it is said below, a deep level stays put while those edges move, so its depth changes by that edge's shift.", "With r²SCAN, VASP also relaxed the states that are stable or nearly so in a larger supercell, of 144 atoms whose images lie 12.7 Å apart, and corrected them likewise. That changed their energies by −0.13 eV at +5, +0.05 eV at +4, +0.21 eV at +3, +0.09 eV at +2, +0.19 eV at +1 and 0.00 eV at 0. The results include those changes, while the structures and the relaxation that follows a capture are the first cell's. Any other charge takes the change of the nearest one that was repeated. Counting from the valence-band top, the first cell alone gave (+4/+3) at 0.48 eV; (+3/+2) at 1.53 eV; (+2/+1) at 1.94 eV; (+1/0) shallow, about 0.041 eV from the conduction-band bottom by a hydrogen-like model. A still larger cell might move (+4/+3), (+3/+2), (+2/+1) and the formation energy by up to as much again, either way.", "The level (+1/0) is shallow: no deeper state of its electron was found by a search that began in PBEsol, and a hydrogen-like model with a calculated band mass of 0.29 free-electron masses binds it by roughly 0.041 eV. No negative state was found to be stable in the gap (though the crossing (+1/−1) lies only 0.21 eV inside the conduction band). At a charge of +1 the electron has a wide orbital made of the band's own states, so that electron's energy is counted from the conduction-band bottom, and moves with it from r²SCAN to HSE06.", "At a charge of +3, it has 4 C at 1.98 to 2.23 Å and 1 Si at 2.40 Å, and one Si atom has moved 2.1 Å away from it. At a charge of +2, with one unpaired electron, it has 4 C at 2.01 to 2.25 Å and 1 Si at 2.31 Å, and one Si atom has moved 2.1 Å away from it. At a charge of +4, with one unpaired electron and 75% of the atoms' spin on one Ta, it has 4 C at 1.98 to 2.18 Å, and one Si atom has moved 2.2 Å away from it. At a charge of +1, it has 4 C at 2.01 to 2.28 Å and 1 Si at 2.31 Å, and one Si atom has moved 2.0 Å away from it.", "At a charge of −1 it or the atoms near it can rearrange, but the best such structure that was found misses being stable by 0.47 eV where it comes nearest: it has 4 C at 1.90 to 2.17 Å.", "From its element at 0 K, whatever else that would form, it costs 0.98 eV less.", "Of that relaxation, 0.08 eV is the correction for the cell's size, mostly for the ions' polarisation beyond it. The motion and its forces are only those within the cell. By the forces that set off that motion, the phonons' mean energy is 82 meV, and so the Huang–Rhys factor is 2.2. That makes the band 0.29 eV wide at half its height in the cold, and 0.30 eV at 300 K. The two states' parabolas cross 2.1 eV up, which is the classical barrier to capture without light. Any error in HSE06's gap passes into these energies. The two charges' structures weren't found in matching places and orientations, and copies that are alike in the crystal can differ in energy in this supercell at its one k-point. So the final state was relaxed again from its copy nearest the initial structure, and ended 0.12 eV higher. The forces lead towards that copy, so the relaxation and distance above are to it. Stiff modes rule the phonons' mean energy, so the Huang–Rhys factor is a lower bound. This isn't the light of a transition within Ta's own d or f shells, which wasn't calculated. In our tests of an earlier version of this method in GaN, emission peaks were 0.15 to 0.9 eV too low, or 4 to 26% of its gap.", "Where Ta has a partly filled d or f shell, its levels are less sure, since r²SCAN misplaces such a shell. No search was made for a distortion that traps its electron on the host's atoms, and one so light is taken to stay free.", "The size correction reaches 5.8 eV in the first supercell, so the energy at a charge of +5, +4 and +3 is less sure.", "The chemical potentials rest on energies at 0 K in r²SCAN, by our DFT code, of the elements, the host and any competing phases, each relaxed within its symmetry and searched for lower magnetic states in small cells. Those phases were picked from lists of known and predicted crystals by earlier calculations and learned potentials' estimates, so one may have been missed. Unmeasured cells that seem to be only the host with a little of the guest weren't counted.", "The potentials depend on a compound of which our lists have no measured structure. If it isn't really so stable, the defect would usually cost less.", "At a charge of +4, +3, +2 and +1 it has in effect taken one Si's site in the first supercell, so the atom without a site is the host's."], "on HSE06": ["Our DFT code then relaxed the perfect cell and 18 of the defect's structures in HSE06, on the same lattice. The perfect cell's atoms hardly moved. The valence-band top is the perfect cell's highest level, moved by HSE06's step from its k-point to the true top, and the gap of 2.2 eV is HSE06's by our DFT code.", "A carrier that is widely spread in r²SCAN isn't shown to be localised in the hybrid. Such an electron's level is less sure, and for interstitial 3d metals in Si has come out too shallow. The levels beside a charge of 0 aren't settled.", "At each structure's end our DFT code searched for a lower electronic state, with the net spin free. The atoms were held in that search, so it can miss a state that is lower only once they have moved. For the states that count it found none more than 0.03 eV lower.", "At a charge of +1 the defect was also relaxed from the structure and spin that it has in DD-RSH-CAM, which gave no clearly lower state that it holds tightly. Last, this hybrid relaxed the defect straight from each supplied structure. At +5, +4, +3 and +2 that gave the state that counts, whose gain on relaxing is from there. At +1 that came to no usable end.", "With r²SCAN, VASP also relaxed the states that are stable or nearly so in a larger supercell, of 144 atoms whose images lie 12.7 Å apart, and corrected them likewise. That changed their energies by −0.13 eV at +5, +0.05 eV at +4, +0.21 eV at +3, +0.09 eV at +2, +0.19 eV at +1 and 0.00 eV at 0. HSE06 wasn't run in that cell, and its energies at those charges are given the same changes. A still larger cell might move a level by up to as much again, either way. Any other charge takes the change of the nearest one that was repeated. But the hybrid's state takes +0.07 eV at +1 instead, which is r²SCAN's change for another of its structures or spins.", "As the Fermi level rises through the gap, the defect's charge seems to go from +4 to +3, then +2, then 0. (+4/+3) lies 0.53 eV above the valence-band top and 1.69 eV below the conduction-band bottom. (+3/+2) lies 1.32 eV above the valence-band top and 0.91 eV below the conduction-band bottom. (+2/0) isn't settled, and came out 2.03 eV above the valence-band top and 0.20 eV below the conduction-band bottom. It takes more than one electron at once, but there the charge +1 lies 0.08 eV higher, so near that a negative U isn't shown. No negative state was found to be stable in the gap (though the crossing (0/−1) lies only 0.28 eV inside the conduction band).", "At a charge of +3, it has 4 C at 1.97 to 2.23 Å and 1 Si at 2.40 Å, and one Si atom has moved 2.1 Å away from it. At a charge of +4, with one unpaired electron and 50% of the atoms' spin on one Ta, it has 4 C at 1.97 to 2.18 Å, and one Si atom has moved 2.2 Å away from it. At a charge of +2, with one unpaired electron, it has 4 C at 2.00 to 2.25 Å and 1 Si at 2.33 Å, and one Si atom has moved 2.1 Å away from it. At a charge of 0, with one unpaired electron, it has 4 C at 1.89 to 2.17 Å.", "The defect's own relaxation in HSE06 gained 0.01 eV at +5, 0.01 eV at +4, 0.01 eV at +3, 0.01 eV at +2, 0.02 eV at +1, 0.05 eV at 0 and 0.02 eV at −1.", "At a charge of +2 the defect can capture a hole from the valence-band top, which frees 1.32 eV. The atoms then move, by 0.5 amu^½ Å in mass-weighted distance, and give 0.17 eV to phonons, so the emission peaks at 1.15 eV. Of that relaxation, 0.09 eV is the correction for the cell's size, mostly for the ions' polarisation beyond it. The motion and its forces are only those within the cell. By the forces that set off that motion, the phonons' mean energy is 87 meV, and so the Huang–Rhys factor is 1.9. That makes the band 0.29 eV wide at half its height in the cold, and 0.30 eV at 300 K. The two states' parabolas cross 1.9 eV up, which is the classical barrier to capture without light. Any error in HSE06's gap passes into these energies. The two charges' structures weren't found in matching places and orientations, and copies that are alike in the crystal can differ in energy in this supercell at its one k-point. So the final state was relaxed again from its copy nearest the initial structure, and ended 0.11 eV higher. The forces lead towards that copy, so the relaxation and distance above are to it. Stiff modes rule the phonons' mean energy, so the Huang–Rhys factor is a lower bound. This isn't the light of a transition within Ta's own d or f shells, which wasn't calculated. This hybrid's light, as it's calculated here, wasn't checked against measurement.", "Where Ta has a partly filled d or f shell, its levels are less sure, since its starting structures and spins come mostly from semilocal functionals, and a hybrid too can misplace such a shell.", "At a charge of +4, +3 and +2 it has in effect taken one Si's site in the first supercell, so the atom without a site is the host's."], "on DD-RSH-CAM": ["Our DFT code then relaxed the perfect cell and 17 of the defect's structures in DD-RSH-CAM, on the same lattice. The perfect cell's atoms hardly moved. The valence-band top is the perfect cell's highest level, moved by DD-RSH-CAM's step from its k-point to the true top, and the gap of 2.4 eV is DD-RSH-CAM's by our DFT code. DD-RSH-CAM's share of exact exchange falls from 100% at short range to 15% at long range, which is the inverse of the crystal's electronic permittivity, and is half way between at 0.3 Å.", "A carrier that is widely spread in r²SCAN isn't shown to be localised in the hybrid. Such an electron's level is less sure, and for interstitial 3d metals in Si has come out too shallow. The levels beside a charge of 0 aren't settled.", "At each structure's end our DFT code searched for a lower electronic state, with the net spin free. The atoms were held in that search, so it can miss a state that is lower only once they have moved. For the states that count it found none more than 0.03 eV lower.", "Last, this hybrid relaxed the defect straight from each supplied structure. At +5, +4, +3 and +2 that gave the state that counts, whose gain on relaxing is from there. At +1 that came to no usable end.", "With r²SCAN, VASP also relaxed the states that are stable or nearly so in a larger supercell, of 144 atoms whose images lie 12.7 Å apart, and corrected them likewise. That changed their energies by −0.13 eV at +5, +0.05 eV at +4, +0.21 eV at +3, +0.09 eV at +2, +0.19 eV at +1 and 0.00 eV at 0. DD-RSH-CAM wasn't run in that cell, and its energies at those charges are given the same changes. A still larger cell might move a level by up to as much again, either way. Any other charge takes the change of the nearest one that was repeated. But the hybrid's state takes +0.07 eV at +1 instead, which is r²SCAN's change for another of its structures or spins.", "It takes more than one electron at once, but there the charge +1 lies 0.06 eV higher, so near that a negative U isn't shown. No negative state was found to be stable in the gap (though the crossing (0/−1) lies only 0.14 eV inside the conduction band).", "That puts (+4/+3) 1.59 eV, (+3/+2) 0.82 eV and (+2/+1) 0.19 eV below HSE06's conduction-band bottom.", "At a charge of +3, it has 4 C at 1.97 to 2.23 Å, and one Si atom has moved 2.1 Å away from it. At a charge of +4, with one unpaired electron and 50% of the atoms' spin on one Ta, it has 4 C at 1.97 to 2.18 Å, and one Si atom has moved 2.2 Å away from it. At a charge of +2, with one unpaired electron, it has 4 C at 2.00 to 2.25 Å and 1 Si at 2.32 Å, and one Si atom has moved 2.1 Å away from it. At a charge of 0, with one unpaired electron, it has 4 C at 1.90 to 2.13 Å.", "The defect's own relaxation in DD-RSH-CAM gained 0.01 eV at +5, 0.01 eV at +4, 0.01 eV at +3, 0.01 eV at +2, 0.03 eV at +1, 0.03 eV at 0 and 0.02 eV at −1.", "Of that relaxation, 0.08 eV is the correction for the cell's size, mostly for the ions' polarisation beyond it. The motion and its forces are only those within the cell. By the forces that set off that motion, the phonons' mean energy is 81 meV, and so the Huang–Rhys factor is 2.0. That makes the band 0.27 eV wide at half its height in the cold, and 0.28 eV at 300 K. The two states' parabolas cross 2.4 eV up, which is the classical barrier to capture without light. Any error in DD-RSH-CAM's gap passes into these energies. The two charges' structures weren't found in matching places and orientations, and copies that are alike in the crystal can differ in energy in this supercell at its one k-point. So the final state was relaxed again from its copy nearest the initial structure, and ended 0.12 eV higher. The forces lead towards that copy, so the relaxation and distance above are to it. Stiff modes rule the phonons' mean energy, so the Huang–Rhys factor is a lower bound. This isn't the light of a transition within Ta's own d or f shells, which wasn't calculated. This hybrid's light, as it's calculated here, wasn't checked against measurement.", "Where Ta has a partly filled d or f shell, its levels are less sure, since its starting structures and spins come mostly from semilocal functionals, and a hybrid too can misplace such a shell.", "At a charge of +4, +3 and +2 it has in effect taken one Si's site in the first supercell, so the atom without a site is the host's."]}, "run_times": ["HSE06 single point, with a search for lower states, in our DFT code (72 atoms): 85 s on 8 vCPUs (AMD EPYC).", "HSE06 relaxation, with a search for lower states, in our DFT code (72 atoms): 34 s on 8 vCPUs (AMD EPYC).", "HSE06 band edges of the host in our DFT code (2 atoms): 5 s on 16 vCPUs (AMD EPYC).", "HSE06 relaxation, with a search for lower states, in our DFT code, 13 runs (73 atoms): 12 to 25 s each on one H200.", "DD-RSH-CAM single point, with a search for lower states, in our DFT code (72 atoms): 107 s on 8 vCPUs (AMD EPYC).", "DD-RSH-CAM relaxation, with a search for lower states, in our DFT code (72 atoms): 48 s on 8 vCPUs (AMD EPYC).", "DD-RSH-CAM band edges of the host in our DFT code (2 atoms): 7 s on 16 vCPUs (AMD EPYC).", "DD-RSH-CAM relaxation, with a search for lower states, in our DFT code, 12 runs (73 atoms): 19 to 52 s each on one H200.", "HSE06 relaxation, with a search for lower states, in our DFT code, 6 runs (73 atoms): 12 to 21 s each on one H100.", "HSE06 single point, with a search for lower states, in our DFT code (73 atoms): 10 s on one H100.", "DD-RSH-CAM relaxation, with a search for lower states, in our DFT code, 6 runs (73 atoms): 19 to 22 s each on one H100.", "DD-RSH-CAM single point, with a search for lower states, in our DFT code (73 atoms): 12 s on one H100.", "HSE06 single point of a reference in our DFT code (1 atoms): 18 s on 8 vCPUs (AMD EPYC).", "r²SCAN single point, with a search for lower states, in our DFT code, 5 runs (72 to 73 atoms): 36 to 71 s each on 8 vCPUs (AMD EPYC, AMD EPYC 9755).", "r²SCAN single point of a reference in our DFT code (1 atoms): 4 s on 8 vCPUs (AMD EPYC).", "G₀W₀ of the host in our DFT code (2 atoms): 5 s on 16 vCPUs (AMD EPYC).", "G₀W₀ of a doped supercell in our DFT code (73 atoms): 52 s on 16 vCPUs (AMD EPYC 9755)."]}